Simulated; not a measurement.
{"formula": "CoNi4Ir2", "space_group": "C2/m", "property": "relaxed structure and formation energy", "method": {"name": "r²SCAN", "program": "dft", "known_error": "On magnetic metals in our tests, it missed measured formation enthalpies by 0.08 eV per atom and volumes by 2% on average. Its competing phases and elements may have used any of our builds. Put on one zero, their energies agreed within 0.13 meV per atom in nine of ten, but about one magnetic run in fifty ended in another state."}, "notes": ["A learned potential took the relaxation's first steps, and DFT finished it. No distortion of lower symmetry was looked for, except any that an order of spins or orbitals brings, so the crystal may be unstable against one.", "The values with spin–orbit coupling rest on a further run, with no atom moved and the spins started along c. All the others leave it out.", "The hull is built from a list of measured and predicted phases of these elements, in the same method. Most of those were relaxed by a learned potential and then loosely by DFT, which in a few left the potential's cell as it was.", "In our tests the cohesive energies of 22 transition metals missed by 0.4 eV per atom on average, and a compound carries its elements' errors in proportion.", "The states at the Fermi level are averaged over about 0.1 eV.", "A label such as Ni1 counts that element's sites, in the structure's order.", "The formation energy is relative to ferromagnetic fcc Co (lower in r²SCAN than its usual form), ferromagnetic fcc Ni and fcc Ir.", "Our list of phases has no other structure of this formula, so none was compared.", "r²SCAN puts the magnetic metals Cr, Fe and Co too low in energy beside many of their compounds, so one that has been made can seem unstable, most of all where that element is among its competing phases. In our tests, the formation energies of CoSb, Co₂P, Zr₂Co, HfCo₂, FeGe, FeSi and Cr₃Si lay about 0.1 to 0.2 eV per atom above measured ones, but those of Pt's alloys with Cr or Fe (CrPt₃, FePt, FePt₃ and Fe₃Pt) lay about as far below.", "r²SCAN can give a metal moments that are too large, or that the real one lacks, and can choose the wrong order."], "structure": {"cell": {"a": 8.005, "b": 3.657, "c": 5.73, "beta": 98.87}, "sites": [["Co", "2a", 0, 0, 0], ["Ni", "4i", 0.141, 0, 0.43], ["Ni", "4i", 0.4306, 0, 0.2927], ["Ir", "4i", 0.2858, 0, 0.8476]], "relaxed_in": "r²SCAN", "before_relaxation": {"source": "a calculated one from the Alexandria database", "space_group": "C2/m", "cell": {"a": 8.113, "b": 3.64, "c": 5.768, "beta": 98.88}, "sites": [["Co", "2a", 0, 0, 0], ["Ni", "4i", 0.1429, 0, 0.4322], ["Ni", "4i", 0.4326, 0, 0.2887], ["Ir", "4i", 0.2861, 0, 0.8518]]}}, "values": {"formation_energy_eV_per_atom": 0.014, "energy_above_hull_meV_per_atom": 33, "cohesive_energy_eV_per_atom": 5.36, "band_gap_eV": 0.0, "states_at_fermi_level_per_eV_per_atom": 0.87, "unenhanced_sommerfeld_coefficient_mJ_per_K2_per_mol_of_atoms": 2.06, "density_g_per_cm3": 13.59, "volume_Å3_per_atom": 11.84, "magnetic_order": "ferromagnetic", "kind_of_order_is_decided_in_this_method": true, "net_moment_μB_per_formula_unit": 6.37, "formation_energy_with_spin_orbit_eV_per_atom": 0.008, "band_gap_with_spin_orbit_eV": 0.0, "states_at_fermi_level_with_spin_orbit_per_eV_per_atom": 0.93, "dimensions_of_bonding": 3, "is_polar": false, "nearest_neighbours_Å": {"Ni–Ni": 2.46, "Ni–Ir": 2.49, "Co–Ni": 2.55}, "neighbours": {"Co": "6 Ni (2 at 2.55 and 4 at 2.60 Å) and 6 Ir at 2.57 Å [cuboctahedron]", "Ni1": "3 Ir (1 at 2.49 and 2 at 2.55 Å), 8 Ni at 2.51 to 2.57 Å and 1 Co at 2.55 Å [cuboctahedron]", "Ni2": "6 Ni at 2.46 to 2.56 Å, 4 Ir (1 at 2.52, 2 at 2.56 and 1 at 2.63 Å) and 2 Co at 2.60 Å [cuboctahedron]", "Ir": "7 Ni at 2.49 to 2.63 Å, 3 Co at 2.57 Å and 2 Ir at 2.65 Å [cuboctahedron]"}, "shortest_distances_of_other_pairs_Å": {"Co–Co": 3.66}, "lowest_mixture_of_other_formulas": [{"formula": "NiIr", "space_group": "I4_1/amd", "share_of_atoms": 0.571, "formation_energy_eV_per_atom": -0.021, "structure_is_from": "Alexandria"}, {"formula": "CoNi", "space_group": "Pmma", "share_of_atoms": 0.245, "formation_energy_eV_per_atom": -0.024, "structure_is_from": "our own calculations"}, {"formula": "CoNi8", "space_group": "I4/mmm", "share_of_atoms": 0.184, "formation_energy_eV_per_atom": -0.007, "structure_is_from": "Alexandria"}], "energy_above_that_mixture_meV_per_atom": 33}, "run_times": {"relaxation_and_ground_state": ["The learned potential PET-OMat, first guess at the structure, which DFT may not use (7 atoms): 10 s on 4 vCPUs (AMD EPYC).", "r²SCAN single point, 2 runs (7 atoms): 10 s (108 k-points, spin-polarised) and 15 s (576 k-points, light settings) on 4 vCPUs (AMD EPYC).", "r²SCAN single point, 20 runs (spin-polarised): from 8 s (7 atoms, 576 k-points, light settings) to 83 s (14 atoms, 616 k-points) on 16 vCPUs (AMD EPYC), summing to 7.7 min.", "r²SCAN relaxation, 2 runs (spin-polarised, 5 steps): 18 s (7 atoms, 480 k-points) and 66 s (14 atoms, 270 k-points) on 16 vCPUs (AMD EPYC).", "r²SCAN single point, 5 runs (14 atoms, 288 k-points, spin-polarised, light settings): 31 s to 6.1 min each on 16 vCPUs (AMD EPYC), summing to 15 min.", "r²SCAN single point (14 atoms, 288 k-points, spin-polarised, light settings): 6.1 min on 32 vCPUs (AMD EPYC).", "r²SCAN single point with band energies, 2 runs (7 atoms, 1,296 k-points, spin-polarised): 28 s (bands at 366 k-points) and 30 s (bands at 367 k-points) on 16 vCPUs (AMD EPYC).", "r²SCAN single point with density of states (7 atoms, 240 k-points, 1,920-point k-mesh for the density of states, spin-polarised): 17 s on 16 vCPUs (AMD EPYC).", "r²SCAN+SOC single point with density of states (7 atoms, 240 k-points, 1,920-point k-mesh for the density of states): 53 s on 16 vCPUs (AMD EPYC).", "Together these used 10 vCPU-hours."]}}